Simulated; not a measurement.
{"formula": "CuAl2", "space_group": "I4/mcm", "property": "the elastic constants, and the bulk, shear and Young's moduli, in a hybrid", "method": {"name": "small strains in a hybrid, starting from the crystal as relaxed in PBE0", "program": "dft", "run_in": "PBE0", "in_general": "The crystal is strained slightly along each independent direction, in the hybrid that relaxed it and its own magnetic order. Each cell's atoms are relaxed on a coarse k-mesh, and r²SCAN's change of stress on a fine one corrects for that, except in a magnetic or correlated insulator, or where a strain nearly closes r²SCAN's gap. The moduli are Hill's means at 0 K. The DFT code relaxes the crystal and each strained cell's atoms, and gives the stresses. Our own scripts combine them and fit the constants.", "caveats": ["Those differ slightly, which adds to the error of any difference between the runs, and can by itself fail a check."]}, "caution": "Some of these results are doubtful; see the notes after them.", "structure": {"cell": {"a": 6.083, "c": 4.763}, "sites": [["Cu", "4a", 0, 0, 0.25], ["Al", "8h", 0.1587, 0.6587, 0]], "relaxed_in": "PBE0", "starting_structure": "a measured one from the Crystallography Open Database"}, "values": {"bulk_modulus_in_GPa": null, "shear_modulus_in_GPa": null, "Young's_modulus_in_GPa": null}, "notes_on_the_results": {"notes": ["There are no reliable elastic constants in PBE0. The stiffness against some strain depends too strongly on the k-mesh. With 343 k-points on the coarse mesh in place of 216, the bulk and shear moduli are 104 and 40.4 GPa.", "A linear fit to the stresses all the same gives, in GPa, C₁₁ = 204, C₁₂ = 61.0, C₁₃ = 59.6, C₃₃ = 190, C₄₄ = −2.3, C₆₆ = 56.3 (atoms relaxed under strains of about 2%, x along a and y in the plane of a and b). By those the crystal would be mechanically unstable. These numbers may be far off, and don't count as results."]}, "run_times": {"this_calculation": ["r²SCAN relaxation in a fixed cell for the elastic constants, 5 runs (6 atoms, 14×14×14 k-mesh): from 7 s (1 step) to 36 s (4 steps) on 16 vCPUs (AMD EPYC), summing to 1.9 min.", "PBE0 relaxation in a fixed cell for the elastic constants, 4 runs (6 atoms, 6×6×6 k-mesh): from 71 s (3 steps) to 3.5 min (4 steps) on 16 vCPUs, summing to 8.7 min.", "r²SCAN single point for the elastic constants, 8 runs (6 atoms): from 5 s (6×6×6 k-mesh) to 7 s (7×7×7 k-mesh) on 4 vCPUs, summing to 47 s.", "r²SCAN single point for the elastic constants, 4 runs (6 atoms, 14×14×14 k-mesh): 6 to 12 s each on 16 vCPUs, summing to 37 s.", "PBE0 single point for the elastic constants, 4 runs (6 atoms, 7×7×7 k-mesh): 60 s to 5.2 min each on 16 vCPUs, summing to 8.8 min.", "Together these used 5.4 vCPU-hours."]}}